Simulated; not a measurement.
{"formula": "CaFePdGe2", "space_group": "I-4m2", "property": "magnetic ordering temperature, exchange couplings and magnons", "method": {"name": "r²SCAN linear response, with a classical Monte Carlo", "program": "The DFT code and UppASD 6.0.2"}, "notes": ["The spins are turned slightly, with all the electrons free to relax, and the energy is mapped on E = −Σ J e·e over pairs of unit vectors, so a positive J favours parallel spins.", "The model leaves out anisotropy, which can hold a collinear order against a small gain.", "The Curie–Weiss temperature is much rougher than an ordering temperature, and can have the wrong sign where couplings compete.", "A coupling's neighbours are the number of such pairs that an atom of its first site has, on average.", "The remaining notes are on the crystal's structure and ground state.", "r²SCAN puts the magnetic metals Cr, Fe and Co too low in energy beside many of their compounds, so one that has been made can seem unstable, most of all where that element is among its competing phases.", "r²SCAN can give a metal moments that are too large, or that the real one lacks, and can choose the wrong order."], "caution": "Some of these results are doubtful; see the notes after them.", "values": {"neel_temperature_K": null, "mean_field_temperature_K": null, "curie_weiss_temperature_K": -216, "model_keeps_the_order": false, "magnon_bandwidth_meV": null, "mean_spins_with_what_they_induce_μB": {"Fe": 2.87}, "chief_couplings": [{"pair": "Fe–Fe", "distance_Å": 4.17, "neighbours": 4, "spins": "parallel", "J_meV": -7.1}, {"pair": "Fe–Fe", "distance_Å": 5.89, "neighbours": 4, "spins": "parallel", "J_meV": -4.47}, {"pair": "Fe–Fe", "distance_Å": 6.01, "neighbours": 8, "spins": "opposed", "J_meV": 2.08}, {"pair": "Fe–Fe", "distance_Å": 8.33, "neighbours": 4, "spins": "parallel", "J_meV": 4.43}, {"pair": "Fe–Fe", "distance_Å": 8.42, "neighbours": 16, "spins": "opposed", "J_meV": -4.07}, {"pair": "Fe–Fe", "distance_Å": 10.27, "neighbours": 8, "spins": "opposed", "J_meV": -1.1}]}, "structure": {"cell": {"a": 4.167, "c": 10.471}, "sites": [["Ca", "2a", 0, 0, 0], ["Fe", "2c", 0, 0.5, 0.25], ["Pd", "2d", 0, 0.5, 0.75], ["Ge", "4e", 0, 0, 0.378]], "relaxed_in": "r²SCAN", "starting_structure": "a calculated one from the Alexandria database"}, "ground_state": {"method": "r²SCAN", "program": "dft", "energy_above_hull_meV_per_atom": 61, "magnetic_order": "antiferromagnetic"}, "notes_on_the_results": {"notes": ["In this calculation it is a metal.", "All of one atom's couplings add up to: Fe +24.0 meV. In such a sum each counts as positive where it favours this order. The model fades them out between 12 and 24 Å, and each sum is of the faded ones, though the chief couplings are given whole. In the model, parallel spins lie 40 meV per spin above this order, with the structure held.", "Cooled in UppASD, the model ends in a spiral or canted state, 14 meV per spin below this order. That gain is 53.9% of the cooled state's energy. In that state the Fe–Fe pairs at 5.89 Å that are parallel in this order have a mean cosine of −0.57, and the Fe–Fe pairs at 8.42 Å that are opposed in this order have a mean cosine of −0.33.", "In a classical Monte Carlo (UppASD) the cooled state orders at 131 K, against 199 K in mean field. Since that state isn't the collinear order that was calculated, neither of its temperatures is given as a value. Couplings from small turns may not hold so far from the calculated order, so they suggest only that turning some spins would lower it.", "The response is on a k-mesh of 486 points, with a smearing of 0.1 eV.", "A metal's distant couplings converge slowly. In our test on 142 metals of up to 16 atoms, by the force theorem, a k-mesh 1.5 times as fine, with the couplings faded out by 36 Å, changed the mean-field temperature by a median 1%. It changed those stiffnesses and magnon speeds that we would give as values by a median 3%, and one in ten by over 14%, and it reversed the order's stability against small turns in 9 of the metals."]}, "run_times": {"this_property": ["r²SCAN single point (10 atoms, 100 k-points, spin-polarised, light settings): 20 s on 4 vCPUs (Intel Xeon).", "r²SCAN single point with exchange couplings (10 atoms, 486 k-points, spin-polarised): 18 min on 16 vCPUs (Intel Xeon).", "UppASD, classical Heisenberg Monte Carlo temperature scan with the model's ground state (2 spins and 632 couplings per cell, supercells of some thousands of spins): 7.7 min on 2 vCPUs (AMD EPYC).", "Together these used 5.0 vCPU-hours."]}}